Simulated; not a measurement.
{"formula": "ScAgZn14", "space_group": "Amm2", "property": "Bader charges", "method": {"name": "r²SCAN, with Bader's analysis of the density", "program": "our DFT code", "known_error": "In our tests on over 100 crystals, our DFT code's and VASP's mean charges of an element differed by 0.01 e in the median, and by about 0.3 e at most, in perchlorates, where our DFT code's match a calculation with all the electrons."}, "notes": ["Sites are numbered by element in the order of the structure's list, and are given only where an element's atoms differ by 0.05 e or more.", "A Bader charge is not an oxidation state: in a salt it's usually smaller, and in an alloy it also counts how the atoms share the space.", "Our own script averages the atoms' charges, and gives any maximum of the density on a bond between two like atoms of a non-metal or metalloid to those atoms.", "Electrons between the atoms, as in an electride, count as an atom's unless the density has a maximum there."], "structure": {"cell": {"a": 8.471, "b": 6.196, "c": 9.255}, "sites": [["Sc", "2a", 0, 0, 0], ["Ag", "2a", 0, 0, 0.4447], ["Zn", "2b", 0.5, 0, 0.4222], ["Zn", "2b", 0.5, 0, 0.976], ["Zn", "4c", 0.2439, 0, 0.2531], ["Zn", "4c", 0.2573, 0, 0.8039], ["Zn", "4d", 0, 0.2043, 0.7209], ["Zn", "4e", 0.5, 0.2186, 0.7029], ["Zn", "8f", 0.2595, 0.2184, 0.5318]], "relaxed_in": "r²SCAN", "starting_structure": "a calculated one from the Alexandria database"}, "values": {"mean_charges_e": {"Sc": 1.44, "Ag": -0.48, "Zn": -0.07}, "charges_of_unlike_sites_e": {"Zn1": -0.07, "Zn2": 0.11, "Zn3": 0.09, "Zn4": -0.15, "Zn5": -0.17, "Zn6": -0.05, "Zn7": -0.11}, "mean_basin_volumes_Å3": {"Sc": 11.2, "Ag": 18.8, "Zn": 15.2}}, "ground_state": {"method": "r²SCAN", "program": "our DFT code", "energy_above_hull_meV_per_atom": 101, "magnetic_order": "none"}, "run_times": {"this_property": ["Our DFT code, r²SCAN single point with Bader charges (16 atoms, 864 k-points): 52 s on 16 vCPUs (AMD EPYC)."]}}